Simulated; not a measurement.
{"formula": "EuCu(SeO3)2", "space_group": "C2/c", "property": "band gap", "method": {"name": "HSE06, without phonons or spin–orbit coupling", "program": "Our DFT code, with its own PAW data", "known_error": "In our tests on three rock-salt chalcogenides of divalent europium, HSE06's gap was 1 to 1.5 eV narrower than the measured one, and we have no test on its other compounds."}, "notes": ["With divalent europium this gap depends on the code: VASP's is usually about 0.3 eV narrower than our DFT code's.", "HSE06 with spin–orbit coupling isn't set up here for magnets.", "The remaining notes are on the crystal's structure and ground state.", "r²SCAN can make the volume of a compound of divalent Eu 5% too small.", "r²SCAN can give a metal moments that are too large, or that the real one lacks, and can choose the wrong order."], "caution": "The crystal's structure or ground state is in some doubt; see the notes after the results.", "structure": {"cell": {"a": 7.862, "b": 5.229, "c": 14.428, "beta": 91.81}, "sites": [["Eu", "4e", 0, 0.0667, 0.25], ["Cu", "4a", 0, 0, 0], ["Se", "8f", 0.1474, 0.5004, 0.4039], ["O", "8f", 0.0501, 0.2092, 0.8888], ["O", "8f", 0.0233, 0.2952, 0.09], ["O", "8f", 0.2054, 0.4314, 0.295]], "relaxed_in": "r²SCAN", "starting_structure": "a calculated one from the Open Quantum Materials Database"}, "values": {"band_gap_eV": 0.15, "gap_type": null, "least_direct_gap_eV": null, "band_gap_with_spin_orbit_eV": null}, "ground_state": {"method": "r²SCAN", "program": "our DFT code", "energy_above_hull_meV_per_atom": 0, "band_gap_eV": 0.0, "magnetic_order": "ferrimagnetic", "kind_of_order_is_decided_in_this_method": false}, "notes_on_the_results": {"notes": ["By itself the majority spin has a gap of 0.15 eV, and the minority spin one of 5.10.", "The band edges were sought over the whole zone, but the least direct gap wasn't.", "HSE06's state is the lowest that our DFT code found in a search among other orbitals, spin states and valences, in the ground state's cell and magnetic order.", "It lies 0.7 meV per atom below the state that HSE06 reaches without a search, which has no gap.", "So the result hangs on a very small difference in energy.", "Its electrons have less symmetry than the structure, which wasn't relaxed in that state.", "A distortion would probably widen the gap.", "The search can miss a lower state, and doesn't try orders of the charges or orbitals that need a larger cell.", "The gap is from a k-mesh of 50 points, and changes by under 1% on one of 147.", "The remaining notes are on the crystal's structure and ground state.", "The magnetic order is undecided, since the lowest states are too close to rank with confidence.", "r²SCAN puts europium's filled 4f states too high, which often closes a gap, and then makes its magnetic order unreliable. In that functional the crystal's electrons nearly fill whole bands, so the real one may well be a semiconductor."]}, "run_times": {"this_property": ["Our DFT code, HSE06 single point (20 atoms, 50 k-points, spin-polarised): 2.8 min on 16 vCPUs (Intel Xeon).", "Our DFT code, HSE06 search for a lower state of the electrons (20 atoms, 50 k-points, spin-polarised): 41 min on 16 vCPUs (Intel Xeon).", "Our DFT code, HSE06 single point with a search for the band edges (20 atoms, 50 k-points, spin-polarised): 9.9 min on 16 vCPUs (Intel Xeon).", "Our DFT code, HSE06 single point with a search for the band edges, on a denser k-mesh (20 atoms, 147 k-points, spin-polarised): 23 min on 16 vCPUs (Intel Xeon).", "Together these used 20 vCPU-hours."]}}